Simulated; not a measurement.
{"formula": "Nb1.5Cr0.5AlC", "space_group": "P6_3/mmc", "property": "random alloy", "of": {"alloy": "(Nb1-xCrx)2AlC", "x": 0.25}, "method": {"name": "r²SCAN on a special quasirandom cell of 64 atoms, at 0 K and without the entropy of mixing", "program": "The DFT code, and icet 4.0 for the arrangement", "known_error": "We have no test on such alloys, and in our tests on eight alloys of two metals, the mixing energy missed the measured or fitted one by 17 meV per atom on average, and by 48 in Cu–Au."}, "notes": ["In our tests on metals, r²SCAN made strong magnets' moments 14% too large on average, and gave moments to many that have no magnetic order, which can also shift a mixing energy.", "The distances are means over each shared site's 3 nearest atoms.", "The formation energy is relative to bcc Nb, antiferromagnetic bcc Cr, fcc Al and graphite.", "r²SCAN puts the magnetic metals Cr, Fe and Co too low in energy beside many of their compounds, so one that has been made can seem unstable, most of all where that element is among its competing phases. In our tests, the formation energies of CoSb, Co₂P, Zr₂Co, HfCo₂, FeGe, FeSi and Cr₃Si lay about 0.1 to 0.2 eV per atom above measured ones, but those of Pt's alloys with Cr or Fe (CrPt₃, FePt, FePt₃ and Fe₃Pt) lay about as far below."], "caution": "Some of these results are doubtful; see the notes after them.", "structure": {"cell": {"a": 3.064, "c": 13.724}, "sites": [[{"Nb": 0.75, "Cr": 0.25}, "4f", "1/3", "2/3", 0.5881], ["Al", "2c", "1/3", "2/3", 0.25], ["C", "2a", 0, 0, 0]], "relaxed_in": "r²SCAN", "starting_structure": "one between the relaxed Nb2AlC and Cr2AlC, both begun in the structure of Nb2AlC, which is a calculated one from the Materials Project"}, "values": {"mixing_energy_meV_per_atom": 47.0, "interaction_parameter_eV_per_shared_site": 0.501, "formation_energy_eV_per_atom": -0.433, "net_spin_moment_μB_per_atom": null, "mean_sizes_of_spin_moments_in_atomic_spheres_μB": {"Cr": 1.9}, "density_g_per_cm3": 6.08, "volume_Å3_per_atom": 13.95, "volume_above_vegards_law_percent": 2.0, "mean_nearest_neighbour_distances_Å": {"Nb–C": 2.17, "Cr–C": 2.08}}, "ground_state": {"method": "r²SCAN", "program": "dft", "energy_above_hull_meV_per_atom": 112}, "notes_on_the_results": {"notes": ["Those differ slightly, which adds to the error of any difference between the runs, and can by itself fail a check.", "Among measured and predicted phases the hull is of Nb6C5 (P3_112), NbAl3 (I4/mmm), Cr4Al (I4/m) and Nb3Al2C (P4_132), and lies 65 meV per atom below the end members in this structure, from which the mixing energy is taken.", "The mixing energy takes the end members on the cell's own k-points, and would be 46.5 meV per atom with them on their usual meshes. In our tests on small cells of metals, the k-points left errors of up to 4 meV per atom in the mixing energy.", "The cell's spins were started in the antiferromagnetic order that was found for Cr2AlC. No other start was tried, so a lower state may exist, and a real alloy's spins may be disordered. The mixing energy is taken from each end member's own lowest state, which for Nb2AlC has no moments.", "The cell's net moment of 0.07 μB per atom doesn't count as a value, since it depends on how this one arrangement shares the atoms between the two directions of spin.", "The structure is the supercell's average, in Nb2AlC's symmetry, and the atoms lie up to 0.19 Å from its sites. A learned potential took the relaxation's first steps, and DFT finished it."]}, "run_times": {"this_property": ["r²SCAN single point, 5 runs (8 atoms): from 5 s (363 k-points, light settings) to 11 s (363 k-points, spin-polarised, light settings) on 4 vCPUs, summing to 41 s.", "r²SCAN relaxation (8 atoms, 432 k-points, 4 steps): 6 s on 4 vCPUs (AMD EPYC 9R45).", "r²SCAN single point with band energies (8 atoms, 507 k-points, bands at 164 k-points): 10 s on 4 vCPUs (Intel Xeon 6975P-C).", "The learned potential PET-OMat, first guess at the structure, which DFT may not use (8 atoms): 7 s on 4 vCPUs (AMD EPYC).", "r²SCAN single point, 11 runs (8 atoms): from 5 s (432 k-points, light settings) to 29 s (432 k-points, spin-polarised, light settings) on 4 vCPUs (Intel Xeon), summing to 2.4 min.", "r²SCAN single point, 11 runs: from 8 s (16 atoms, 216 k-points, spin-polarised, light settings) to 14 min (64 atoms, 108 k-points, spin-polarised) on 16 vCPUs (Intel Xeon), summing to 19 min.", "r²SCAN relaxation, 7 runs (spin-polarised): from 12 s (8 atoms, 507 k-points, 7 steps) to 10 min (64 atoms, 60 k-points, 5 steps) on 16 vCPUs (Intel Xeon), summing to 13 min.", "r²SCAN single point (8 atoms, 432 k-points, spin-polarised, light settings): 4.5 min on 4 vCPUs (Intel Xeon).", "r²SCAN single point with band energies (16 atoms, 504 k-points, bands at 222 k-points, spin-polarised): 29 s on 16 vCPUs (Intel Xeon).", "The learned potential PET-OMat, relaxations of the shaken end members, with the choice of their supercell (64 atoms): 33 s on 4 vCPUs (AMD EPYC).", "icet and the learned potential PET-OMat, search for a special quasirandom structure, and its relaxation to start DFT from (64 atoms): 37 s on 4 vCPUs (AMD EPYC).", "Together these used 9.1 vCPU-hours.", "Its runs, timed or not, include those on its pure end members."]}}